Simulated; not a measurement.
{"formula": "RbSb2Se4", "space_group": "P-1", "property": "Seebeck coefficient against doping and temperature", "of": {"carriers": "electrons"}, "method": {"name": "Boltzmann equation at a constant relaxation time, on r²SCAN's bands with spin–orbit coupling and without rVV10", "program": "The DFT code and BoltzTraP2 26.3.1", "known_error": "In our only tests with gaps over 1 eV in r²SCAN, on three oxides and TiCoSb, whose gaps reach 2.2 eV, it fell short of all 14 measured coefficients, typically by a third. Our checks add no k-points between the lines that a note describes, so a value can occasionally be off by several times what they show, above all where many bands cross near an edge, as in a supercell."}, "notes": ["Each mass is that of one parabolic band with as many electrons and the same conductivity or Seebeck coefficient. Those are of the electrons alone, and count the undoped crystal's own among them.", "The values without an axis are for grains of all orientations side by side. In so low a symmetry the axes are the conductivity's principal ones, which are found anew at each doping and temperature.", "While one sign of carrier conducts, the coefficient depends on how the relaxation time changes with energy, and not on its length. The second set of values has scattering in proportion to the density of states, which in doped crystals missed measurements by more, nearly always falling short, and sometimes had the wrong sign.", "The highest power factor is sought among the dopings of 10¹⁷ to 10²¹ per cm³ that give the coefficient the carriers' own sign, and leave the Fermi level within 0.5 eV of the gap.", "Doping only moves the Fermi level in the static crystal's bands, which is crude at 10²¹ per cm³. Phonon drag and polarons are left out, and whether the crystal can be so doped or so heated isn't calculated.", "The remaining notes are on the crystal's structure and ground state.", "The gap in r²SCAN+rVV10 is typically 20 to 30% too narrow, by our tests."], "caution": "Some of these results are doubtful; see the notes after them.", "values": {"net_doping_per_cm3": [1e+18, 1e+19, 1e+20, 1e+21], "seebeck_coefficient_microvolt_per_K": {"300 K": [-547, -350, -165, -50], "600 K": [-644, -446, -253, -96], "900 K": [-679, -502, -306, -130]}, "seebeck_coefficient_with_scattering_by_density_of_states_microvolt_per_K": {"300 K": [-500, -303, -114, -22], "600 K": [-582, -384, -190, -46], "900 K": [-610, -439, -244, -79]}, "seebeck_coefficient_by_axis_microvolt_per_K": {"best conducting": {"300 K": [-538, -341, -155, -40], "600 K": [-630, -432, -239, -81], "900 K": [-669, -486, -290, -116]}, "second": {"300 K": [-583, -386, -204, -74], "600 K": [-697, -499, -304, -127], "900 K": [-711, -545, -348, -155]}, "third": {"300 K": [-581, -382, -180, -48], "600 K": [-648, -450, -255, -100], "900 K": [-672, -508, -313, -143]}}, "conductivity_over_relaxation_time_1e18_per_ohm_m_s": {"300 K": [0.041, 0.41, 3.8, 24], "600 K": [0.032, 0.32, 3.0, 22], "900 K": [0.026, 0.26, 2.5, 20]}, "conductivity_over_relaxation_time_by_axis_1e18_per_ohm_m_s": {"best conducting": {"300 K": [0.096, 0.95, 8.6, 47], "600 K": [0.068, 0.68, 6.4, 42], "900 K": [0.053, 0.51, 4.9, 36]}, "second": {"300 K": [0.015, 0.15, 1.6, 19], "600 K": [0.017, 0.17, 1.8, 19], "900 K": [0.018, 0.18, 1.8, 18]}, "third": {"300 K": [0.011, 0.11, 1.1, 7.0], "600 K": [0.0096, 0.096, 0.92, 6.7], "900 K": [0.0082, 0.079, 0.77, 6.3]}}, "undoped_seebeck_coefficient_microvolt_per_K": {"600 K": -141, "900 K": -97}, "undoped_seebeck_coefficient_with_scattering_by_density_of_states_microvolt_per_K": {"600 K": 51, "900 K": 63}, "undoped_seebeck_coefficient_by_axis_microvolt_per_K": {"best conducting": {"600 K": -345, "900 K": -222}, "second": {"600 K": 281, "900 K": 118}, "third": {"600 K": -19, "900 K": -17}}, "undoped_conductivity_over_relaxation_time_1e18_per_ohm_m_s": {"600 K": 6.6e-05, "900 K": 0.0056}, "undoped_conductivity_over_relaxation_time_by_axis_1e18_per_ohm_m_s": {"best conducting": {"600 K": 0.00012, "900 K": 0.0097}, "second": {"600 K": 5.2e-05, "900 K": 0.0049}, "third": {"600 K": 2.4e-05, "900 K": 0.0021}}, "undoped_carriers_of_each_sign_per_cm3": {"600 K": 1100000000000000.0, "900 K": 1.2e+17}, "fermi_level_above_the_conduction_band_bottom_eV": {"300 K": [-0.1, -0.04, 0.03, 0.18], "600 K": [-0.27, -0.15, -0.02, 0.16], "900 K": [-0.46, -0.28, -0.09, 0.13]}, "conductivity_mass_in_electron_masses": {"300 K": [0.69, 0.7, 0.74, 1.2], "600 K": [0.89, 0.89, 0.93, 1.3], "900 K": [1.1, 1.1, 1.1, 1.4]}, "seebeck_mass_in_electron_masses": {"300 K": [1.5, 1.5, 1.5, 1.7], "600 K": [1.6, 1.6, 1.6, 1.7], "900 K": [1.6, 1.7, 1.7, 1.7]}, "highest_power_factor_over_relaxation_time_1e10_W_per_m_K2_s": {"300 K": 10, "600 K": 24, "900 K": 36}, "doping_at_that_power_factor_per_cm3": {"300 K": 1e+20, "600 K": 4e+20, "900 K": 6e+20}, "seebeck_coefficient_at_that_power_factor_microvolt_per_K": {"300 K": -149, "600 K": -156, "900 K": -168}, "gap_of_these_bands_eV": 1.22}, "structure": {"cell": {"a": 6.486, "b": 7.04, "c": 9.636, "alpha": 80.87, "beta": 85.76, "gamma": 74.5}, "sites": [["Rb", "2i", 0.1759, 0.183, 0.0618], ["Sb", "2i", 0.1595, 0.1858, 0.5436], ["Sb", "2i", 0.439, 0.5999, 0.6678], ["Se", "2i", 0.0871, 0.4881, 0.7148], ["Se", "2i", 0.2182, 0.8527, 0.3847], ["Se", "2i", 0.3232, 0.9335, 0.771], ["Se", "2i", 0.3926, 0.5944, 0.0847]], "relaxed_in": "r²SCAN+rVV10", "starting_structure": "a calculated one from the Materials Project"}, "ground_state": {"method": "r²SCAN+rVV10", "program": "dft", "energy_above_hull_meV_per_atom": 0, "magnetic_order": "none"}, "notes_on_the_results": {"notes": ["The undoped crystal's own electrons and holes change the coefficient by 10 μV/K or more up to 10¹⁸ per cm³ at 900 K, and the second set's often at heavier doping and lower temperature too. Those values hang on the gap, and on giving electrons and holes the same relaxation time. r²SCAN usually makes a gap too narrow. HSE06 gives these bands a gap of 1.56 eV.", "The bands have a gap of 1.22 eV, against a gap of 1.24 eV without spin–orbit coupling.", "Within 0.3 eV of their bottom, the conduction bands have minima at the zone-boundary point k = (0.5, 0.5, 0) (one valley), at a point near k = (0.3, −0.37, 0.1) (2 valleys, 0.07 eV higher), at a point near k = (−0.2, 0.25, 0.17) (2 valleys, 0.12 eV higher) and at a point near k = (0.57, 0.32, −0.13) (2 valleys, 0.21 eV higher). Here k is in the reciprocal axes of the conventional cell. Valleys with a barrier of under 15 meV between them count as one. Where two bands cross, the interpolation can make the crossing look like a valley.", "The sums count the calculated bands' states within 1.2 eV of the band edges, with BoltzTraP2's limit on the Fermi function's argument (fd._FD_XMAX) set to 60. For the second set, our script finds the mean squared velocity at each energy in bins of 0.005 meV, on up to eight randomly shifted k-meshes.", "BoltzTraP2 interpolated the bands from 2,891 k-points that symmetry leaves distinct, and misses further points near the edges by about 1 meV. The crystal's lattice planes lie up to 9.5 Å apart, so each k-point near a band edge was put on a line of 16 across the zone, at right angles to those planes. As a check, the sums were repeated with lines of half as many, and with a Fourier series that is smoother from one line to the next, each time with other random shifts. That changes the given tables of Seebeck coefficients and conductivities by 2% or less, with a coefficient's size taken as at least 86 μV/K and at most 500.", "The undoped values hang on the gap, and the coefficient above all on the assumption that electrons and holes have the same relaxation time. At 600 and 900 K the two sets disagree even in its sign, so the bands alone don't settle it. At 600 K they hold only for a perfect crystal, since a real one's defects can outnumber so few carriers. At 300 K so few carriers cross the gap that they aren't given."]}, "run_times": {"this_property": ["r²SCAN single point, 2 runs (14 atoms): 9 s (24 k-points) and 23 s (100 k-points) on 4 vCPUs (AMD EPYC 9R45).", "r²SCAN single point with band energies, 4 runs (14 atoms, 24 k-points): from 20 s (bands at 15 k-points) to 59 s (bands at 61 k-points) on 4 vCPUs, summing to 2.7 min.", "r²SCAN+SOC single point with band energies (14 atoms, 24 k-points, bands at 51 k-points): 4.5 min on 4 vCPUs (Intel Xeon Platinum 8124M).", "r²SCAN+SOC single point with band energies, 2 runs (14 atoms, 24 k-points, bands at 150 k-points): 5 s each on one H100 GPU.", "r²SCAN+SOC single point with band energies, 2 runs (14 atoms, 24 k-points, bands at 137 k-points): 94 s to 1.9 min each on 16 vCPUs (AMD EPYC).", "r²SCAN+SOC single point with band energies, 12 runs (14 atoms, 24 k-points): from 1.7 min (bands at 193 k-points) to 5.4 min (bands at 192 k-points) on 16 vCPUs (Intel Xeon), summing to 39 min.", "BoltzTraP2, band interpolation and Boltzmann transport, 3 runs (14 atoms, 11 bands): from 18 s (1,447 irreducible k-points) to 61 s (2,891 irreducible k-points) on 4 vCPUs (AMD EPYC), summing to 2.0 min.", "BoltzTraP2, band interpolation and search for valleys (14 atoms, 11 bands, 585 irreducible k-points): 5 s on 4 vCPUs (AMD EPYC).", "Together these used 12 vCPU-hours and 10 s of an H100."]}}